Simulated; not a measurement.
{"formula": "NiCu2Au", "space_group": "Pmmm", "property": "electric field gradients and quadrupole couplings", "method": {"name": "r²SCAN", "program": "our DFT code", "known_error": "These runs use's own PAW data, which differ from the ground state's."}, "notes": ["The gradients are for atoms at rest. Vzz is the tensor's principal value of largest size. A coupling is the size of eQVzz/h, for the isotope's tabulated quadrupole moment Q (Stone, IAEA, INDC(NDS)-0833, 2021).", "Spin–orbit coupling is left out, which can move the gradients at and beside Au. In our tests it moved some heavy elements' by next to nothing, and Bi's in Bi₂Se₃ by over half."], "caution": "Some of these results are doubtful; see the notes after them.", "structure": {"cell": {"a": 2.743, "b": 3.364, "c": 5.51}, "sites": [["Ni", "1a", 0, 0, 0], ["Cu", "2t", 0.5, 0.5, 0.2222], ["Au", "1c", 0, 0, 0.5]], "relaxed_in": "r²SCAN", "starting_structure": "a calculated one from the Alexandria database"}, "values": {"sites": {"Ni": {"Vzz_1e21_V_per_m2": -0.45, "asymmetry": 0.85, "isotope": "61Ni", "quadrupole_coupling_size_MHz": 1.77, "highest_NQR_line_MHz": 0.988}, "Cu": {"Vzz_1e21_V_per_m2": 0.36, "asymmetry": 0.13, "isotope": "63Cu", "quadrupole_coupling_size_MHz": 1.89, "highest_NQR_line_MHz": 0.947}, "Au": {"Vzz_1e21_V_per_m2": 13.5, "asymmetry": 0.04, "Vzz_axis": "along b", "isotope": "197Au", "quadrupole_coupling_size_MHz": 179, "highest_NQR_line_MHz": 89.5}}}, "ground_state": {"method": "r²SCAN", "program": "our DFT code", "energy_above_hull_meV_per_atom": 66, "magnetic_order": "none"}, "notes_on_the_results": {"notes": ["By Löwdin's projections in our DFT code, Au's d orbitals hold 9.74 electrons, and dxy + dx²−y² − (dxz + dyz)/2 − dz² is −0.03, with z along the axis of Vzz. These counts move charge from anions to cations, so they compare only between sites with like neighbours, and to about 0.03 electron. A positive imbalance makes Vzz more positive, but uneven p orbitals, which aren't counted, often outweigh it.", "The gradient at Au is less sure than the known error says. Those of linear gold(I) were 11 to 38% too small, and those of square-planar gold(III) up to 1.9 mm/s off, most of all where the measured one is near zero.", "The gradient at Ni is less sure than the known error says. In our repeats of gradients over 0.3 × 10²¹ V/m² that passed our other checks, our DFT code's and VASP's sizes differed by over a quarter at 17 of 48 sites of Ni, against 4% of the sites of most other elements.", "At Ni and Cu, a coarser mesh of k-points may change the gradient by up to a quarter, or by 0.04 × 10²¹ V/m² where it is small.", "Where the asymmetry is near 1, Vzz's sign and axis say little."]}, "run_times": {"this_property": ["Our DFT code, r²SCAN single point with electric field gradients (4 atoms, 19,488 k-points): 60 s on 16 vCPUs (Intel Xeon).", "Our DFT code, r²SCAN single point with electric field gradients on a coarser k-mesh as a check (4 atoms, 7,744 k-points): 39 s on 4 vCPUs (AMD EPYC).", "Our DFT code, r²SCAN single point (4 atoms, 4,212 k-points): 1.7 min on 4 vCPUs (Intel Xeon).", "Together these used 25 vCPU-minutes."]}}